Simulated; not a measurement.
{"material": "amorphous SiO₂/largely crystalline HfO₂ with an oxide layer of 75% Ca and 25% V", "family": "dipole layers between amorphous silica and largely crystalline hafnia", "design": {"dopant": "Ca", "codopant": "V", "share": 25}, "added_cations_1e14_per_cm2": {"Ca": 5.44, "V": 1.81}, "method": "Learned potentials made this structure. NEP89 quenched the two films, and PET-MAD relaxed them, and then, with every mass set to 25 u, melted the middle of the stack at 5000 K, held it at 3200 K for 4.5 ps, cooled it to 1400 K in 9 ps and then to 100 K, and relaxed it. r²SCAN at 500 eV (PAW, Γ point, dipole correction) then relaxed it for up to 12 steps, towards 0.12 eV/Å. Atoms tagged 0 stayed where the potentials put them, and those tagged 2 moved as one body. The undoped stacks' and crystalline oxides' values were calculated beforehand in the DFT code, with the same PAW files. A threshold shift is the vacuum step of a blank, which is the same stack with a layer of HfO₂, less this stack's.", "check_against_measurements": "This method missed its check: for six elements, differences between mean shifts were 0.32 V off, where 0.25 was allowed and predicting no change gives 0.44. That supports a large change's direction, and not its size. The other quantities are unchecked. No measured shift was compared for Ca. No measured shift was compared for V.", "limits": "There is no silicon channel, gate metal or fixed charge, and the layer was put at the interface by hand. The potentials have no explicit long-range electrostatics. PET-MAD's energies favour large dipoles more than r²SCAN's do, so it probably exaggerates differences between layers. The slab's free faces can set its gap. The melt's height is fixed by an assumed volume for each oxide, which the added thickness mostly repeats.", "note": "This is one small glass. Its step scatters from glass to glass by 0.6 to 1.2 V, depending on the layer, so only the mean of many is a prediction. A state's shares are as the DFT code divides it among the atoms, and another division would give other shares.", "zero_of_the_shifts": "The blank only adds HfO₂ to HfO₂, which should shift nothing, yet its vacuum step lies 0.26 ± 0.05 V from that of the stack with no layer, for an unknown cause. So the zero of these shifts is unsure by about that much, and those from the blank were mostly more negative than the measured ones.", "threshold_shift_of_all_cells_V": {"mean": -0.585, "standard_error": 0.078, "cells": 127, "mean_from_the_stack_with_no_layer": -0.326}, "r2SCAN": {"vacuum_step_hafnia_less_silica_eV": -1.489, "slab_gap_eV": 2.814, "highest_filled_state_shares": {"Si": 0.04, "O": 0.95, "Hf": 0.0, "Ca": 0.01, "V": 0.0}, "lowest_empty_state_shares": {"Si": 0.0, "O": 0.28, "Hf": 0.02, "Ca": 0.01, "V": 0.68}, "threshold_shift_V": 0.528, "largest_force_left_eV_per_angstrom": 0.099, "dopants": {"Ca": {"effective_coordination_number": 4.37, "oxygen_bond_angstrom": 2.368, "share_of_its_oxygens_on_Si": 0.42, "share_of_its_oxygens_on_Hf": 0.54}, "V": {"effective_coordination_number": 3.85, "oxygen_bond_angstrom": 1.707, "share_of_its_oxygens_on_Si": 0.25, "share_of_its_oxygens_on_Hf": 0.38}}, "Si_O_Si_bridges": 42, "oxygens_on_one_Si": 12, "O_O_bonds": 0}, "structure_from_the_learned_potentials": {"cell_angstrom": [10.5, 10.5, 29.0], "elements": "Si O Si O O Si Si O Si O O O O Si O Si O O O O Si O Si O O Si Si Si O O O O Si O O Si O O O Si O O O Si O Si O O O O O O O Si Si O O O O O O O Si Si Si O Si O O Si O O Hf Hf Hf Hf Hf O O O Hf Hf O Hf Hf O O O O O O Hf O O O O O O Hf Hf O Hf O O O O O O Hf O O O Hf O Hf O Hf Hf O O O O O Hf O Hf O O O O O Hf Hf O Hf Hf O O O O O O O O O O O O O Ca V O O V O Ca O Ca Ca Ca O Ca O", "tags": "1111001010010000000001011110000101010010101000101011001100011111111100112221222221112211211212121111121211121212221211212212121212211221211121221111111111111111111", "positions_angstrom": [[7.828, 5.111, 8.864], [6.204, 4.359, 12.731], [7.62, 4.083, 11.888], [8.022, 2.549, 12.322], [0.617, 8.298, 5.745], [5.634, 7.336, 8.426], [5.828, 5.784, 13.548], [6.863, 6.361, 8.876], [9.052, 1.463, 11.522], [8.092, 10.269, 7.822], [0.619, 5.64, 5.881], [4.866, 7.737, 9.795], [3.835, 1.949, 5.255], [0.667, 4.243, 6.711], [4.625, 6.351, 7.6], [8.202, 0.136, 6.227], [4.425, 3.103, 7.497], [7.179, 9.641, 5.415], [0.771, 4.534, 8.31], [8.822, 2.155, 8.456], [4.677, 1.736, 8.335], [4.275, 5.929, 13.855], [8.435, 2.931, 7.089], [2.341, 8.605, 9.604], [6.719, 6.881, 12.748], [1.915, 7.657, 12.992], [3.303, 0.86, 10.801], [1.352, 7.004, 6.341], [7.817, 1.752, 6.104], [5.42, 7.312, 5.254], [9.778, 3.491, 6.389], [10.269, 9.41, 10.098], [3.579, 0.453, 5.898], [8.711, 5.246, 12.37], [2.006, 3.444, 6.279], [3.643, 8.473, 10.55], [9.753, 10.49, 5.747], [1.272, 7.04, 7.975], [9.494, 0.087, 12.398], [5.799, 8.831, 5.82], [4.178, 9.978, 10.825], [2.869, 7.014, 5.793], [3.239, 1.345, 12.324], [7.788, 0.97, 8.87], [6.238, 1.427, 8.659], [0.658, 9.84, 6.243], [9.258, 5.851, 8.722], [2.009, 0.063, 5.688], [0.764, 6.11, 10.45], [0.725, 9.852, 7.852], [7.579, 4.265, 10.274], [1.299, 9.348, 17.71], [3.978, 0.544, 7.476], [3.627, 3.347, 6.101], [9.912, 9.157, 11.641], [1.837, 0.531, 10.127], [5.976, 8.555, 7.413], [4.214, 4.76, 5.502], [7.401, 4.099, 7.612], [0.804, 8.725, 12.345], [10.324, 2.323, 11.223], [3.998, 1.926, 9.796], [8.359, 6.838, 12.786], [0.401, 5.996, 8.933], [6.133, 3.011, 16.465], [3.186, 7.777, 11.963], [1.196, 9.727, 9.383], [8.842, 7.959, 11.735], [4.566, 9.791, 5.337], [4.319, 6.324, 5.997], [9.275, 4.96, 19.143], [8.935, 7.173, 14.249], [6.896, 4.462, 22.214], [9.484, 2.709, 23.313], [4.233, 9.711, 23.306], [4.301, 5.753, 15.975], [9.486, 9.708, 23.31], [8.337, 0.962, 23.738], [5.487, 6.21, 21.73], [2.766, 6.211, 21.925], [1.65, 4.462, 22.217], [5.783, 6.383, 19.425], [4.07, 1.284, 19.864], [2.536, 2.692, 19.503], [9.483, 6.208, 23.312], [5.527, 4.465, 23.689], [9.208, 5.661, 16.467], [1.403, 4.374, 20.063], [0.277, 7.964, 23.679], [1.243, 0.99, 20.053], [2.022, 8.353, 14.431], [1.65, 7.962, 22.209], [0.749, 0.779, 15.409], [8.336, 4.462, 23.741], [8.082, 0.722, 10.425], [0.276, 4.457, 23.687], [6.349, 5.828, 15.125], [9.348, 2.987, 17.382], [3.014, 7.834, 18.27], [5.01, 9.598, 16.331], [2.07, 2.223, 17.669], [6.899, 7.957, 22.211], [4.41, 8.025, 19.699], [2.763, 2.714, 21.929], [4.782, 3.752, 15.867], [3.704, 0.417, 15.438], [4.32, 6.1, 18.021], [0.238, 2.704, 21.731], [5.646, 2.738, 19.569], [8.017, 6.208, 21.919], [1.396, 6.596, 17.921], [5.484, 2.72, 21.73], [6.9, 0.962, 22.211], [2.763, 9.712, 21.918], [0.433, 9.612, 19.567], [5.526, 0.963, 23.678], [2.133, 0.518, 16.765], [5.116, 10.046, 19.636], [8.337, 7.955, 23.738], [6.443, 8.752, 15.308], [8.012, 2.713, 21.924], [3.086, 7.965, 23.736], [6.883, 8.036, 20.123], [4.234, 2.713, 23.316], [9.222, 10.471, 19.06], [1.647, 0.961, 22.211], [8.947, 8.517, 16.804], [3.086, 0.96, 23.737], [1.671, 7.941, 20.083], [0.235, 9.713, 21.725], [5.527, 7.962, 23.682], [8.071, 8.803, 18.595], [7.656, 7.311, 15.87], [3.086, 4.465, 23.746], [4.235, 6.212, 23.315], [0.395, 6.189, 19.571], [5.486, 9.707, 21.723], [3.713, 9.881, 18.018], [6.612, 4.525, 20.065], [6.68, 0.966, 20.126], [0.242, 6.207, 21.732], [6.955, 2.334, 15.275], [0.277, 0.957, 23.685], [8.009, 9.709, 21.929], [9.685, 7.876, 19.467], [4.063, 3.868, 19.37], [5.719, 2.022, 17.672], [3.964, 7.891, 16.365], [6.286, 9.73, 17.976], [4.584, 2.504, 13.815], [1.626, 4.73, 14.313], [1.326, 6.126, 13.173], [7.014, 6.956, 17.844], [8.679, 4.53, 17.579], [6.952, 4.202, 17.33], [9.545, 2.204, 19.725], [2.329, 5.364, 15.757], [0.436, 7.59, 16.028], [1.792, 0.095, 13.578], [9.36, 2.153, 15.226], [2.595, 3.653, 13.534], [0.572, 4.325, 11.611], [0.158, 3.949, 14.448]]}, "structure_after_r2SCAN": {"cell_angstrom": [10.5, 10.5, 29.0], "elements": "Si O Si O O Si Si O Si O O O O Si O Si O O O O Si O Si O O Si Si Si O O O O Si O O Si O O O Si O O O Si O Si O O O O O O O Si Si O O O O O O O Si Si Si O Si O O Si O O Hf Hf Hf Hf Hf O O O Hf Hf O Hf Hf O O O O O O Hf O O O O O O Hf Hf O Hf O O O O O O Hf O O O Hf O Hf O Hf Hf O O O O O Hf O Hf O O O O O Hf Hf O Hf Hf O O O O O O O O O O O O O Ca V O O V O Ca O Ca Ca Ca O Ca O", "tags": "1111001010010000000001011110000101010010101000101011001100011111111100112221222221112211211212121111121211121212221211212212121212211221211121221111111111111111111", "positions_angstrom": [[7.831, 5.114, 8.862], [6.295, 4.409, 12.772], [7.677, 4.105, 11.884], [8.049, 2.564, 12.309], [0.617, 8.298, 5.745], [5.634, 7.336, 8.426], [5.946, 5.854, 13.559], [6.863, 6.361, 8.876], [9.072, 1.48, 11.51], [8.092, 10.269, 7.822], [0.619, 5.64, 5.881], [4.9, 7.763, 9.794], [3.835, 1.949, 5.255], [0.667, 4.243, 6.711], [4.625, 6.351, 7.6], [8.202, 0.136, 6.227], [4.425, 3.103, 7.497], [7.179, 9.641, 5.415], [0.771, 4.534, 8.31], [8.822, 2.155, 8.456], [4.677, 1.736, 8.335], [4.4, 6.05, 13.874], [8.435, 2.931, 7.089], [2.387, 8.64, 9.564], [6.824, 6.92, 12.715], [1.998, 7.689, 12.969], [3.33, 0.894, 10.798], [1.352, 7.004, 6.341], [7.817, 1.752, 6.104], [5.42, 7.312, 5.254], [9.778, 3.491, 6.389], [10.322, 9.444, 10.099], [3.579, 0.453, 5.898], [8.793, 5.253, 12.337], [2.006, 3.444, 6.279], [3.68, 8.511, 10.522], [9.753, 10.49, 5.747], [1.272, 7.04, 7.975], [9.546, 0.11, 12.385], [5.799, 8.831, 5.82], [4.205, 10.014, 10.814], [2.869, 7.014, 5.793], [3.271, 1.384, 12.316], [7.788, 0.97, 8.87], [6.238, 1.427, 8.659], [0.658, 9.84, 6.243], [9.26, 5.856, 8.72], [2.009, 0.063, 5.688], [0.771, 6.106, 10.45], [0.725, 9.852, 7.852], [7.584, 4.273, 10.273], [1.579, 9.547, 17.667], [3.978, 0.544, 7.476], [3.627, 3.347, 6.101], [9.972, 9.183, 11.635], [1.868, 0.555, 10.126], [5.976, 8.555, 7.413], [4.214, 4.76, 5.502], [7.401, 4.099, 7.612], [0.854, 8.74, 12.356], [10.332, 2.356, 11.192], [4.013, 1.959, 9.794], [8.461, 6.85, 12.727], [0.401, 5.996, 8.934], [6.341, 3.114, 16.436], [3.235, 7.794, 11.916], [1.232, 9.756, 9.368], [8.913, 7.977, 11.676], [4.566, 9.791, 5.337], [4.319, 6.324, 5.997], [9.57, 5.121, 19.088], [9.072, 7.198, 14.17], [7.175, 4.689, 22.144], [9.762, 2.936, 23.243], [4.512, 9.938, 23.236], [4.448, 5.86, 15.98], [9.764, 9.935, 23.24], [8.615, 1.189, 23.668], [5.766, 6.437, 21.66], [3.044, 6.438, 21.856], [1.928, 4.689, 22.147], [6.048, 6.597, 19.373], [4.348, 1.487, 19.823], [2.823, 2.896, 19.436], [9.761, 6.434, 23.242], [5.806, 4.691, 23.619], [9.431, 5.782, 16.406], [1.705, 4.596, 20.001], [0.555, 8.191, 23.609], [1.507, 1.194, 19.978], [2.162, 8.411, 14.391], [1.928, 8.189, 22.139], [0.992, 0.904, 15.4], [8.614, 4.689, 23.671], [8.096, 0.73, 10.426], [0.555, 4.684, 23.617], [6.499, 5.953, 15.126], [9.619, 3.152, 17.336], [3.287, 8.057, 18.229], [5.28, 9.748, 16.253], [2.36, 2.412, 17.606], [7.177, 8.184, 22.141], [4.693, 8.258, 19.638], [3.041, 2.941, 21.859], [5.004, 3.871, 15.83], [3.971, 0.581, 15.349], [4.555, 6.295, 18.001], [0.517, 2.931, 21.661], [5.932, 2.955, 19.493], [8.296, 6.435, 21.849], [1.676, 6.793, 17.87], [5.762, 2.947, 21.66], [7.178, 1.189, 22.141], [3.041, 9.939, 21.848], [0.7, 9.814, 19.504], [5.804, 1.19, 23.608], [2.422, 0.705, 16.709], [5.417, 10.268, 19.554], [8.615, 8.181, 23.668], [6.693, 8.899, 15.221], [8.29, 2.94, 21.854], [3.365, 8.192, 23.666], [7.162, 8.259, 20.048], [4.512, 2.94, 23.246], [9.494, 10.648, 18.954], [1.926, 1.188, 22.142], [9.18, 8.645, 16.694], [3.365, 1.187, 23.667], [1.949, 8.155, 20.019], [0.514, 9.94, 21.655], [5.806, 8.189, 23.612], [8.359, 8.972, 18.502], [7.856, 7.431, 15.801], [3.364, 4.692, 23.676], [4.513, 6.439, 23.245], [0.673, 6.377, 19.508], [5.764, 9.934, 21.653], [3.994, 10.085, 17.935], [6.888, 4.748, 20.007], [6.977, 1.184, 20.044], [0.52, 6.434, 21.662], [7.186, 2.422, 15.274], [0.555, 1.184, 23.615], [8.288, 9.936, 21.859], [9.966, 8.064, 19.387], [4.348, 4.062, 19.279], [5.877, 2.12, 17.621], [4.217, 8.046, 16.3], [6.57, 9.884, 17.883], [4.704, 2.495, 13.829], [1.803, 4.769, 14.298], [1.439, 6.157, 13.178], [7.291, 7.086, 17.796], [8.919, 4.677, 17.547], [7.185, 4.266, 17.34], [9.824, 2.386, 19.664], [2.483, 5.392, 15.76], [0.663, 7.701, 16.021], [1.878, 0.11, 13.553], [9.547, 2.205, 15.222], [2.806, 3.746, 13.487], [0.715, 4.298, 11.594], [0.349, 3.949, 14.391]]}, "run_times": ["melt and quench of 2 cells with the learned potential PET-MAD, 64 runs (163 atoms): 2,409 to 5,309 s each on 4 vCPUs (AMD EPYC, Intel Xeon).", "r²SCAN relaxation, 127 runs (163 atoms): 123 to 1,104 s each on 16 vCPUs (AMD EPYC, Intel Xeon).", "HSE06 single point, 4 runs (163 atoms): 705 to 958 s each on 16 vCPUs (AMD EPYC, Intel Xeon)."]}